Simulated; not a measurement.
{"formula": "C8H16CuN8Pt", "space_group": "P-1", "property": "Bader charges", "method": {"name": "r²SCAN+rVV10, with Bader's analysis of the density", "program": "our DFT code", "known_error": "In our tests on over 100 crystals, our DFT code's and VASP's mean charges of an element differed by 0.01 e in the median, and by about 0.3 e at most, in perchlorates, where our DFT code's match a calculation with all the electrons."}, "notes": ["Sites are numbered by element in the order of the structure's list, and are given only where an element's atoms differ by 0.05 e or more.", "A Bader charge is not an oxidation state: in a salt it's usually smaller, and in an alloy it also counts how the atoms share the space.", "Our own script averages the atoms' charges, and gives any maximum of the density on a bond between two like atoms of a non-metal or metalloid to those atoms.", "The values leave out spin–orbit coupling.", "The remaining notes are on the crystal's structure and ground state.", "Without a U, the gap in r²SCAN+rVV10 of a compound with moments on an open d shell can be several times too narrow.", "r²SCAN+rVV10 can choose the wrong magnetic order, or give one to a crystal that really has none."], "caution": "The crystal's structure or ground state is in some doubt; see the notes after the results.", "values": {"mean_charges_e": {"Cu": 1.09, "Pt": 0.62, "C": 0.59, "N": -1.27, "H": 0.24}, "charges_of_unlike_sites_e": {"C1": 0.33, "C2": 0.33, "C3": 0.85, "C4": 0.84, "N1": -1.13, "N2": -1.43, "N3": -1.11, "N4": -1.43, "H1": 0.45, "H2": 0.42, "H3": 0.04, "H4": 0.42, "H5": 0.43, "H6": 0.04, "H7": 0.05, "H8": 0.03}, "mean_basin_volumes_Å3": {"Cu": 9.9, "Pt": 22.3, "C": 9.4, "N": 16.8, "H": 5.1}}, "structure": {"cell": {"a": 6.407, "b": 6.986, "c": 8.009, "alpha": 106.79, "beta": 91.11, "gamma": 106.89}, "sites": [["Cu", "1a", 0, 0, 0], ["Pt", "1h", 0.5, 0.5, 0.5], ["C", "2i", 0.2219, 0.0623, 0.7051], ["C", "2i", 0.2942, 0.2728, 0.8469], ["C", "2i", 0.2699, 0.5836, 0.397], ["C", "2i", 0.3996, 0.2291, 0.3097], ["N", "2i", 0.1125, 0.2801, 0.9563], ["N", "2i", 0.1329, 0.6219, 0.3274], ["N", "2i", 0.1572, 0.8977, 0.7924], ["N", "2i", 0.3399, 0.0749, 0.1917], ["H", "2i", 0.0108, 0.7022, 0.1151], ["H", "2i", 0.0709, 0.7567, 0.705], ["H", "2i", 0.0774, 0.052, 0.6246], ["H", "2i", 0.1581, 0.4028, 0.0695], ["H", "2i", 0.2959, 0.8793, 0.8409], ["H", "2i", 0.3339, 0.4006, 0.7882], ["H", "2i", 0.3511, 0.0418, 0.6211], ["H", "2i", 0.4393, 0.2862, 0.9291]], "relaxed_in": "r²SCAN+rVV10", "starting_structure": "a measured one from the Crystallography Open Database"}, "ground_state": {"method": "r²SCAN+rVV10", "program": "our DFT code", "energy_above_hull_meV_per_atom": 154, "magnetic_order": "ferromagnetic", "kind_of_order_is_decided_in_this_method": false}, "notes_on_the_results": {"notes": ["The remaining notes are on the crystal's structure and ground state.", "Its volume ends 8% smaller than in the measured structure from which it began. The calculation leaves out thermal and zero-point expansion.", "The magnetic order is undecided, since the lowest states are too close to rank with confidence.", "The gap depends on the order: in r²SCAN+rVV10 and on the same k-points, another state, with opposed spins and no net moment, has a gap that is 0.06 eV wider."]}, "run_times": {"this_property": ["Our DFT code, r²SCAN+rVV10 single point with Bader charges (34 atoms, 144 k-points, spin-polarised): 57 s on 16 vCPUs (AMD EPYC)."]}}